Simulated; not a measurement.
{"formula": "CrFe", "space_group": "P4/nmm", "property": "orbital make-up of the electronic states", "method": {"name": "r²SCAN, with Löwdin's projections of the states", "program": "our DFT code", "known_error": "In our tests on 61 crystals, our DFT code and VASP agreed within 0.05 eV on a centre and 1 point on a share nine times in ten, but another choice of orbitals often changes a share by 10 to 60% of itself, and typically moves a centre by 0.1 eV, or by 0.3 for an early metal's d and 0.7 for a metal's p."}, "notes": ["Our DFT code projects the states on free atoms' orbitals, made orthogonal by Löwdin's method, and our own script averages over energy, so counts and shares are approximate.", "A shell's centre is the mean energy of the middle 80% of its filled states, over all its element's atoms, and its marks are the means around their 10% and 90% points. Its count includes its share of the bonds, so a formally empty shell has one too.", "Energies are from the Fermi level, and states are counted down to −12 eV, or −17 for Cr 3d. A shell may have gaps between its marks, so its centre is a mean and needn't be a level. Weight in a distant band can pull a mark far out, and the centre too.", "Densities of states are of both spins, and are converged to about 5%, except beside narrow peaks and in dips. Those at the Fermi level are averaged over about 0.1 eV, so beside a steep edge they take in its tail.", "The rest of the states lies in shells that aren't named, such as most elements' outer s, or in no orbital, as between the atoms. Most metals' empty p shells aren't projected on, so their neighbours' counts and shares take in part of that weight.", "The remaining notes are on the crystal's structure and ground state.", "r²SCAN puts the magnetic metals Cr, Fe and Co too low in energy beside many of their compounds, so one that has been made can seem unstable, most of all where that element is among its competing phases.", "r²SCAN can give a metal moments that are too large, or that the real one lacks, and can choose the wrong order."], "structure": {"origin_choice": 2, "cell": {"a": 4.078, "c": 5.921}, "sites": [["Cr", "2a", 0.75, 0.25, 0], ["Cr", "2c", 0.25, 0.25, 0.2384], ["Fe", "2b", 0.75, 0.25, 0.5], ["Fe", "2c", 0.25, 0.25, 0.743]], "relaxed_in": "r²SCAN", "starting_structure": "a calculated one from the Alexandria database"}, "values": {"filled_shells": {"Cr 3d": {"electrons_per_atom": 5.1, "centre_eV": -2.04, "lower_mark_eV": -4.0, "upper_mark_eV": -0.6}, "Fe 3d": {"electrons_per_atom": 6.7, "centre_eV": -2.58, "lower_mark_eV": -4.4, "upper_mark_eV": -0.7}}, "states_at_the_fermi_level_per_eV_per_atom": 0.6, "mean_states_per_eV_per_atom_in_ranges_from_the_fermi_level": {"−1.5 to 0 eV": 1.46, "−0.3 to 0 eV": 0.81, "0 to 0.3 eV": 0.51, "0 to 1.5 eV": 0.78}, "shares_at_the_fermi_level_percent": {"Fe 3d": 47, "Cr 3d": 38, "the rest": 16}, "states_at_the_fermi_level_per_eV_per_atom_of_its_element": {"Cr 3d": 0.45, "Fe 3d": 0.56}}, "ground_state": {"method": "r²SCAN", "program": "our DFT code", "energy_above_hull_meV_per_atom": 211, "magnetic_order": "ferrimagnetic"}, "notes_on_the_results": {"notes": ["Within 1.5 eV of the Fermi level the density of states, per eV and atom and averaged over about 0.1 eV, is highest (2.23) at −1.35 eV. It stays above half of that from −1.63 to −0.33 eV, which reaches beyond those 1.5 eV. Within 1.5 eV of the Fermi level it is lowest (0.35) at +0.70 eV.", "The remaining notes are on the crystal's structure and ground state.", "Another structure of this formula, one from Alexandria in space group Cmme, lies 18 meV per atom below the crystal."]}, "run_times": {"this_property": ["Our DFT code, r²SCAN single point with density of states (8 atoms, 486 k-points, 2,816-point k-mesh for the density of states, spin-polarised): 19 s on 16 vCPUs (AMD EPYC)."]}}